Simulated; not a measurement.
{"material": "amorphous Zr₀.₈Ta₀.₂O₂.₁ on monolayer WS₂", "family": "amorphous insulators on monolayer channels", "design": {"channel": "WS2", "host": "Zr", "guest": "Ta", "share": 0.2, "nitrogen": 0}, "what": "one cell of amorphous Zr₀.₈Ta₀.₂O₂.₁", "formula": "Ta6Zr24O63", "method": "Quenched from the melt with the learned potential PET-MAD, which also gave the vibrations, and relaxed with its cell in r²SCAN (our DFT code). The gap with vibrations is from one snapshot, so its difference from the gap at rest is noisy. A gap is at Γ. It passes over one filled level for every 20 anions, and up to as many empty ones that are spread over fewer than ten atoms. The optical permittivity is from r²SCAN in VASP.", "check_against_measurements": {"summary": "This method failed its check, against 20 barriers for holes by photoemission on MoS₂ and WS₂ of one or more layers. A change of insulator was 1.31 eV off (root mean square), where 0.5 was allowed and predicting no change gives 1.28. The values were 1.0 eV off, and the worst, one each of TiO₂ and ZnO, 2.5 eV. Three changes of channel on silica were 0.95 eV off, against 0.57. Six conduction edges by internal photoemission were from 0.4 eV too low to 1.4 eV too high. These figures are from before hydrogen was tethered to the anions in the melt. The channel's gap, which the barrier for electrons subtracts, is unchecked, as are the density, the permittivity and the bonds.", "properties": {}}, "caveats": ["By our own rule, a cell is partly crystallised if its cations' strongest Bragg peak is over half a perfect crystal's. Glassy ones have 0.15 to 0.4 of it, and some lie between.", "The hybrid's gaps of these glasses can miss those of real films by about 2 eV either way. Silica's is 9.9 eV against a measured 8.9 (Afanas'ev and Stesmans, 2000)."], "quench_ps": 13.8, "partly_crystallised": false, "density_g_cm3": 5.814, "optical_permittivity_zz": 4.451, "gap_ev": {"r2scan": 4.215, "hse06": 5.296, "dielectric_dependent_pbe0": 5.828, "dielectric_dependent_pbe0_with_vibrations": 5.767}, "cations": {"Ta": {"anions_around": 6.0, "median_bond_angstrom": 1.991}, "Zr": {"anions_around": 6.542, "median_bond_angstrom": 2.127}}, "largest_force_left_ev_angstrom": 0.051, "structure_from_learned_potential": {"lattice_angstrom": [[10.819, 0.0, 0.0], [0.0, 10.819, 0.0], [0.0, 0.0, 10.819]], "sites_fractional": [["O", 0.6247, 0.1708, 0.884], ["O", 0.6899, 0.9163, 0.9655], ["O", 0.3227, 0.667, 0.4793], ["Zr", 0.2791, 0.4999, 0.5482], ["O", 0.1974, 0.9297, 0.1105], ["Zr", 0.542, 0.1206, 0.2718], ["Zr", 0.5493, 0.7461, 0.713], ["Zr", 0.2024, 0.016, 0.2769], ["O", 0.8967, 0.8584, 0.1158], ["O", 0.422, 0.7681, 0.0561], ["O", 0.2781, 0.5675, 0.1735], ["O", 0.596, 0.2192, 0.106], ["O", 0.6442, 0.7217, 0.1179], ["Zr", 0.5388, 0.3582, 0.9683], ["Zr", 0.776, 0.5038, 0.8409], ["O", 0.1198, 0.1956, 0.3422], ["O", 0.643, 0.6569, 0.5663], ["O", 0.0033, 0.6192, 0.2152], ["O", 0.8294, 0.2194, 0.0982], ["Zr", 0.7713, 0.2269, 0.4663], ["Zr", 0.6391, 0.0035, 0.6061], ["O", 0.5237, 0.932, 0.763], ["O", 0.779, 0.9307, 0.4841], ["O", 0.8233, 0.7628, 0.3392], ["O", 0.3929, 0.6733, 0.7475], ["O", 0.7381, 0.8521, 0.6986], ["O", 0.8809, 0.3611, 0.7938], ["Zr", 0.2964, 0.5474, 0.8418], ["O", 0.7585, 0.1446, 0.6435], ["O", 0.3622, 0.1155, 0.2666], ["Ta", 0.5509, 0.8733, 0.0972], ["O", 0.0914, 0.1503, 0.9833], ["O", 0.6572, 0.6687, 0.8402], ["O", 0.8456, 0.5636, 0.4798], ["O", 0.0012, 0.7702, 0.5703], ["Zr", 0.1272, 0.537, 0.0851], ["O", 0.1945, 0.4095, 0.9505], ["O", 0.5, 0.1525, 0.676], ["O", 0.9885, 0.0173, 0.6671], ["O", 0.9514, 0.2484, 0.5446], ["Zr", 0.457, 0.6008, 0.1407], ["O", 0.3522, 0.4154, 0.7183], ["O", 0.1503, 0.6458, 0.923], ["O", 0.6031, 0.4145, 0.7901], ["Zr", 0.5129, 0.3397, 0.6446], ["Zr", 0.807, 0.7938, 0.8752], ["Zr", 0.2061, 0.2362, 0.8729], ["O", 0.5113, 0.8584, 0.5368], ["O", 0.8637, 0.0805, 0.9022], ["O", 0.1147, 0.4418, 0.4573], ["Ta", 0.4523, 0.0764, 0.8422], ["Zr", 0.0672, 0.7091, 0.7519], ["O", 0.609, 0.1003, 0.4482], ["Zr", 0.9174, 0.1901, 0.738], ["Zr", 0.8779, 0.9424, 0.3042], ["Ta", 0.7217, 0.0976, 0.008], ["O", 0.1966, 0.0748, 0.5313], ["O", 0.632, 0.2934, 0.3329], ["Zr", 0.8188, 0.7514, 0.5425], ["O", 0.8548, 0.6325, 0.9798], ["Ta", 0.0959, 0.9322, 0.572], ["Zr", 0.6421, 0.5238, 0.4372], ["O", 0.8497, 0.1234, 0.3326], ["Zr", 0.9802, 0.2245, 0.2131], ["Ta", 0.1368, 0.2392, 0.5169], ["Zr", 0.0483, 0.9659, 0.0172], ["Zr", 0.9674, 0.4999, 0.3585], ["O", 0.8819, 0.653, 0.742], ["O", 0.1852, 0.8433, 0.6901], ["O", 0.5021, 0.9001, 0.2669], ["O", 0.1125, 0.2427, 0.7116], ["Zr", 0.7189, 0.3616, 0.183], ["O", 0.284, 0.062, 0.8271], ["O", 0.0485, 0.392, 0.1729], ["Zr", 0.8253, 0.6863, 0.1626], ["O", 0.6827, 0.377, 0.5526], ["O", 0.75, 0.5335, 0.2615], ["O", 0.2948, 0.3064, 0.5232], ["O", 0.0437, 0.9355, 0.3924], ["Ta", 0.4234, 0.788, 0.4057], ["O", 0.1681, 0.565, 0.6877], ["O", 0.7209, 0.4218, 0.9986], ["O", 0.3983, 0.2475, 0.9066], ["O", 0.282, 0.8817, 0.3767], ["O", 0.4722, 0.4676, 0.5074], ["O", 0.9903, 0.8441, 0.8755], ["O", 0.013, 0.0429, 0.1871], ["O", 0.8705, 0.3442, 0.3257], ["O", 0.5418, 0.4377, 0.1517], ["O", 0.4368, 0.5184, 0.9629], ["O", 0.4791, 0.0137, 0.0089], ["O", 0.5113, 0.6501, 0.3242], ["O", 0.6822, 0.012, 0.1745]]}, "structure_after_r2scan": {"lattice_angstrom": [[10.487, -0.253, 0.111], [-0.253, 11.067, -0.218], [0.111, -0.218, 10.551]], "sites_fractional": [["O", 0.6182, 0.1474, 0.8767], ["O", 0.6811, 0.9062, 0.9526], ["O", 0.2893, 0.6514, 0.4628], ["Zr", 0.2872, 0.505, 0.5694], ["O", 0.2148, 0.9412, 0.1018], ["Zr", 0.5427, 0.1251, 0.2709], ["Zr", 0.5604, 0.7486, 0.7453], ["Zr", 0.1925, 0.0147, 0.28], ["O", 0.8615, 0.8424, 0.1087], ["O", 0.4458, 0.7532, 0.9399], ["O", 0.2794, 0.5988, 0.1584], ["O", 0.5962, 0.2133, 0.1013], ["O", 0.6286, 0.7084, 0.1081], ["Zr", 0.5393, 0.3563, 0.9724], ["Zr", 0.7925, 0.5005, 0.8446], ["O", 0.1223, 0.2001, 0.3291], ["O", 0.6526, 0.6599, 0.5847], ["O", 0.0006, 0.6333, 0.2381], ["O", 0.8277, 0.2167, 0.092], ["Zr", 0.7709, 0.2238, 0.466], ["Zr", 0.6315, 0.9946, 0.6012], ["O", 0.5016, 0.9325, 0.7551], ["O", 0.7757, 0.9364, 0.4841], ["O", 0.8077, 0.7679, 0.3432], ["O", 0.4092, 0.6401, 0.7048], ["O", 0.7342, 0.8553, 0.7032], ["O", 0.8886, 0.3557, 0.7982], ["Zr", 0.3174, 0.5801, 0.8619], ["O", 0.7523, 0.1427, 0.645], ["O", 0.3622, 0.1038, 0.2727], ["Ta", 0.5272, 0.855, 0.063], ["O", 0.0982, 0.1986, 0.0044], ["O", 0.6771, 0.6616, 0.8534], ["O", 0.8554, 0.5728, 0.482], ["O", 0.0103, 0.7786, 0.5713], ["Zr", 0.1096, 0.5708, 0.0839], ["O", 0.1835, 0.446, 0.9484], ["O", 0.4709, 0.1524, 0.6831], ["O", 0.0086, 0.0219, 0.6645], ["O", 0.9541, 0.2403, 0.5417], ["Zr", 0.4702, 0.5888, 0.159], ["O", 0.348, 0.4093, 0.7525], ["O", 0.1673, 0.68, 0.9298], ["O", 0.6113, 0.4034, 0.796], ["Zr", 0.5033, 0.3346, 0.6479], ["Zr", 0.829, 0.7882, 0.9075], ["Zr", 0.213, 0.2842, 0.8714], ["O", 0.5057, 0.8469, 0.5205], ["O", 0.8668, 0.0781, 0.8977], ["O", 0.1218, 0.4307, 0.4691], ["Ta", 0.4296, 0.0711, 0.8412], ["Zr", 0.086, 0.7238, 0.7522], ["O", 0.6021, 0.0956, 0.4489], ["Zr", 0.9184, 0.1837, 0.7358], ["Zr", 0.8652, 0.946, 0.2904], ["Ta", 0.715, 0.0881, 0.0025], ["O", 0.2046, 0.0845, 0.5094], ["O", 0.6263, 0.288, 0.3372], ["Zr", 0.8203, 0.7631, 0.5448], ["O", 0.89, 0.6211, 0.9968], ["Ta", 0.1154, 0.9337, 0.561], ["Zr", 0.6489, 0.5259, 0.454], ["O", 0.8401, 0.1221, 0.3172], ["Zr", 0.9952, 0.2295, 0.1878], ["Ta", 0.1428, 0.244, 0.512], ["Zr", 0.0996, 0.003, 0.983], ["Zr", 0.9821, 0.4964, 0.3641], ["O", 0.8992, 0.6597, 0.7584], ["O", 0.2102, 0.8549, 0.6791], ["O", 0.4393, 0.8189, 0.2195], ["O", 0.1186, 0.2468, 0.7098], ["Zr", 0.7223, 0.3548, 0.1873], ["O", 0.2483, 0.0594, 0.8538], ["O", 0.0482, 0.4127, 0.1749], ["Zr", 0.8122, 0.675, 0.1768], ["O", 0.6849, 0.3726, 0.556], ["O", 0.7408, 0.5258, 0.2692], ["O", 0.3083, 0.3117, 0.5366], ["O", 0.0302, 0.9402, 0.3851], ["Ta", 0.3998, 0.7731, 0.4007], ["O", 0.1711, 0.5693, 0.7093], ["O", 0.7264, 0.4274, 0.009], ["O", 0.3911, 0.2392, 0.924], ["O", 0.2626, 0.8829, 0.3978], ["O", 0.4765, 0.4718, 0.5275], ["O", 0.009, 0.861, 0.8794], ["O", 0.0137, 0.0406, 0.1633], ["O", 0.8741, 0.3425, 0.3253], ["O", 0.529, 0.4221, 0.1653], ["O", 0.4502, 0.5133, 0.9725], ["O", 0.462, 0.0028, 0.0061], ["O", 0.515, 0.6348, 0.3457], ["O", 0.6533, 0.9965, 0.1705]]}, "run_times": ["r²SCAN and HSE06 on the channel in our DFT code, 2 runs (3 to 12 atoms): 22 to 28 s each on 16 vCPUs (AMD EPYC, Intel Xeon).", "melt, quench and vibrations of the glass with PET-MAD, 6 runs (93 atoms): 1,764 to 1,951 s each on 4 vCPUs (AMD EPYC).", "r²SCAN relaxation of the glass in our DFT code, 6 runs (93 atoms): 109 to 373 s each on 16 vCPUs (AMD EPYC, Intel Xeon).", "levels of the glass in our DFT code, once with HSE06 and twice with dielectric-dependent PBE0, 6 runs (93 atoms): 173 to 375 s each on 16 vCPUs (AMD EPYC).", "melt and quench of the film with PET-MAD, 16 runs (136 atoms): 1,076 to 2,406 s each on 4 vCPUs (AMD EPYC, Intel Xeon).", "relaxation of the sheet on the film with PET-MAD and D3, 16 runs (172 atoms): 397 to 988 s each on 4 vCPUs (AMD EPYC).", "r²SCAN+rVV10 relaxation of the stack in our DFT code, 16 runs (172 atoms): 67 to 182 s each on 16 vCPUs (AMD EPYC, Intel Xeon)."]}